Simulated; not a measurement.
{"formula": "CeO2", "space_group": "Fm-3m", "property": "a dopant's or impurity's charge states, levels and formation energy", "of": {"defect": "interstitial Ni"}, "series": ["Guests between the atoms in CeO2 (Fm-3m)", "Ni between the atoms in different crystals"], "results": {"r²SCAN": {"method": {"name": "r²SCAN supercell at one k-point, searched from several starting structures in PBEsol, corrected for its size, and set against HSE06's band edges, with the energies of the states that are stable or nearly so from a larger supercell of 117 atoms", "program": "VASP 6.6.1 for the supercells and the alignment of the band edges, and our DFT code for the host's permittivities, gap in HSE06 and competing phases, with our own scripts for the search, the relaxations and the size correction", "known_error": "As it's run here, against 10 measured levels of interstitials (all in Si or Ge), this method was 0.08 eV off on average, or 7% of the gap (18% at worst), where guessing mid-gap is 27% off. Any that it didn't find in the gap (2) count as at its edge. That passed our mark. The tests of the method as it's run here weren't blind: the calculation, and our rules for which values count, were refined after results on those cases had been seen, though nothing was fitted to them. Formation energies were checked only for 8 interstitial 3d metals in Si, and were 0.43 eV (16%) from measured ones on average, and mostly too low.", "formation_energies": "They are VASP's, all lowered by 0.10 eV, which is our DFT code's difference from it on single points at a charge of +2, each with its own elements. That is because VASP's PAW files here are lighter. At a charge of +6 the shifted energy still lies about 0.33 eV above our DFT code's."}, "values": {"host_band_gap_in_HSE06_eV": 3.63, "stable_charges": null, "transition_levels": [{"charges": "+6/+4", "above_valence_band_eV": null, "below_conduction_band_eV": null}, {"charges": "+4/+3", "above_valence_band_eV": null, "below_conduction_band_eV": null}, {"charges": "+3/+2", "above_valence_band_eV": 0.87, "below_conduction_band_eV": 2.76}, {"charges": "+2/+1", "above_valence_band_eV": 2.14, "below_conduction_band_eV": 1.49}, {"charges": "+1/0", "above_valence_band_eV": 3.15, "below_conduction_band_eV": 0.48}], "formation_energy_with_fermi_level_at_valence_band_top_eV": {"+6": -5.55, "+5": -4.74, "+4": null, "+3": -3.32, "+2": -2.45, "+1": -0.31, "0": 2.83}, "formation_energy_with_fermi_level_in_mid_gap_eV": 1.18, "growth_for_these_energies": {"favours_the_defect": "most", "chemical_potentials_from_elements_at_0_K_eV": {"Ni": 0.0}, "in_equilibrium_with": ["elemental Ni"]}, "unpaired_electrons": {"+6": 0, "+4": 0, "+3": null, "+2": 2, "+1": 1, "0": 0}, "capture_of_a_carrier": {"charge_before": 1, "captures": "hole", "zero_phonon_line_eV": 2.14, "relaxation_energy_eV": 1.06, "mean_phonon_energy_meV": 34, "huang_rhys_factor": 31.5, "classical_barrier_to_nonradiative_capture_eV": 0.28, "emission_peak_if_radiative_eV": 1.08, "emission_width_at_300_K_eV": 0.59}}, "bader_charges": {"method": "Bader's partition of r²SCAN's density in our DFT code, on VASP's structures and spins, in units of e. They are usually much smaller than formal charges.", "by_the_cell's_charge": {"+6": {"guest": 1.46, "nearest_neighbours": [{"element": "O", "count": 6, "mean_charge": -0.98, "in_the_perfect_crystal": -1.2}]}, "+3": {"guest": 1.24, "nearest_neighbours": [{"element": "O", "count": 6, "mean_charge": -1.12, "in_the_perfect_crystal": -1.2}]}, "+2": {"guest": 1.14, "nearest_neighbours": [{"element": "O", "count": 8, "mean_charge": -1.18, "in_the_perfect_crystal": -1.2}]}, "+1": {"guest": 0.85, "nearest_neighbours": [{"element": "Ce", "count": 1, "mean_charge": 2.27, "in_the_perfect_crystal": 2.41}, {"element": "O", "count": 4, "mean_charge": -1.2, "in_the_perfect_crystal": -1.2}]}, "0": {"guest": 0.68, "nearest_neighbours": [{"element": "O", "count": 4, "mean_charge": -1.2, "in_the_perfect_crystal": -1.2}]}}}, "second_code": {"method": "Our DFT code repeated the stable states in r²SCAN as single points on VASP's structures and spins, with its own PAW files and its own energies of the elements. It then searched each for a lower electronic state, with the spin free and the atoms held. The structures, the band edges, any change in a larger supercell and any hydrogen-like estimate are taken from the first calculation, so those aren't checked.", "levels_above_valence_band": {"(+3/+2)": {"VASP_eV": 0.87, "dft_eV": 0.93, "difference_as_percent_of_the_gap": 1.7}, "(+2/+1)": {"VASP_eV": 2.14, "dft_eV": 2.21, "difference_as_percent_of_the_gap": 2.1}, "(+1/0)": {"VASP_eV": 3.15, "dft_eV": 3.26, "difference_as_percent_of_the_gap": 3.2}}, "formation_energy_from_the_elements_in_mid_gap": {"VASP_eV": 1.28, "dft_eV": 1.18, "difference_as_percent": -8.2}, "search_by_charge": {"+6": "It found no state more than 0.05 eV lower.", "+3": "It found no state more than 0.05 eV lower.", "+2": "It found no state more than 0.05 eV lower.", "+1": "It found no state more than 0.05 eV lower.", "0": "It found a state 0.17 eV below its first run, with opposed moments and no net spin."}}, "g0w0": {"method": "Our DFT code ran G₀W₀ from r²SCAN, without spin–orbit coupling, on the host's own cell, with a k-mesh of 4×4×4, and on the defect's closed shells, with the supercell's 60 sites and one k-point. A closed shell's quasiparticle gives the level with the atoms held, and our own code corrects that for the cell's size, taking its charge as a point. VASP's energy of the relaxation that follows is added where an electron leaves, and subtracted where one arrives. A level that takes several electrons at once is the mean of its steps. These levels weren't converged in the cell's size or checked against measurements, and a d or f level can depend strongly on the functional from which G₀W₀ starts.", "host's_gap_eV": 3.35, "levels": {"(+1/0)": {"r²SCAN's_level_as_percent_of_HSE06's_gap": 87, "doubt": "Our DFT code warned of this quasiparticle, or it mixes several of r²SCAN's orbitals.", "G₀W₀'s_level_above_its_valence_band_eV": 3.06, "as_percent_of_its_gap": 91, "steps": [{"from_charge": 0, "to_charge": 1, "G₀W₀'s_level_with_the_atoms_held_eV": 2.53, "r²SCAN's_relaxation_energy_eV": 0.55, "change_in_a_larger_supercell_eV": -0.02}]}}}}, "HSE06": {"method": {"name": "HSE06 supercell at one k-point, with the atoms relaxed from where r²SCAN left them after a search in PBEsol, and also from where the other hybrid did, and corrected for its size, with r²SCAN's changes of energy in a larger supercell of 117 atoms", "program": "Our DFT code, after the semilocal runs in VASP 6.6.1, with our own scripts for the search, the relaxations and the size correction", "known_error": "As it's run here, against 9 measured levels of interstitials (all in Si or Ge), this method was 0.13 eV off on average, or 12% of the gap (28% at worst), where guessing mid-gap is 26% off. Any that it didn't find in the gap (2) count as at its edge. That missed our pass mark, since it lacked over a fifth of the levels. It gave no value for 1 more. The tests of the method as it's run here weren't blind: the calculation, and our rules for which values count, were refined after results on those cases had been seen, though nothing was fitted to them."}, "values": {"host_band_gap_eV": 3.63, "stable_charges": null, "transition_levels": [{"charges": "+6/+5", "above_valence_band_eV": 0.54, "below_conduction_band_eV": 3.09}, {"charges": "+5/+2", "above_valence_band_eV": null, "below_conduction_band_eV": null}, {"charges": "+2/+1", "above_valence_band_eV": 2.62, "below_conduction_band_eV": 1.01}, {"charges": "+1/0", "above_valence_band_eV": 3.24, "below_conduction_band_eV": 0.39}], "capture_of_a_carrier": {"charge_before": 1, "captures": "hole", "zero_phonon_line_eV": 2.62, "relaxation_energy_eV": 1.32, "mean_phonon_energy_meV": 39, "huang_rhys_factor": 33.5, "classical_barrier_to_nonradiative_capture_eV": 0.32, "emission_peak_if_radiative_eV": 1.3, "emission_width_at_300_K_eV": 0.67}}}, "DD-RSH-CAM": {"method": {"name": "DD-RSH-CAM supercell at one k-point, with the atoms relaxed from where r²SCAN left them after a search in PBEsol, and also from where the other hybrid did, and corrected for its size, with r²SCAN's changes of energy in a larger supercell of 117 atoms", "program": "Our DFT code, after the semilocal runs in VASP 6.6.1, with our own scripts for the search, the relaxations and the size correction", "known_error": "As it's run here, against 9 measured levels of interstitials (all in Si or Ge), this method was 0.23 eV off on average, or 20% of the gap (54% at worst), and mostly too high, where guessing mid-gap is 26% off. Any that it didn't find in the gap (2) count as at its edge. That missed our pass mark, since it lacked over a fifth of the levels. It gave no value for 1 more. The tests of the method as it's run here weren't blind: the calculation, and our rules for which values count, were refined after results on those cases had been seen, though nothing was fitted to them."}, "values": {"host_band_gap_eV": 5.13, "stable_charges": null, "transition_levels": [{"charges": "+5/+2", "above_valence_band_eV": null, "below_conduction_band_eV": null}, {"charges": "+2/0", "above_valence_band_eV": 3.68, "below_conduction_band_eV": 1.46}]}}}, "agreement": "This defect has no settled list of stable charges in r²SCAN, HSE06 or DD-RSH-CAM, so the functionals aren't compared on those, or on whether it has donor or acceptor levels. Of the levels that can be compared, (+2/+1) differs most: r²SCAN and HSE06 put it 59% and 72% of the way up their gaps, and differ by 13% of the gap. Levels that aren't settled in r²SCAN, HSE06 and DD-RSH-CAM are left out of this comparison, and may differ more. These results aren't independent: the hybrids start from r²SCAN's structures and spins, or from each other's, and try no other charge, and r²SCAN takes HSE06's band edges. At a charge of 0 their spins differ, with a net moment of 0 μB in r²SCAN, 0 μB in HSE06 and 2 μB in DD-RSH-CAM.", "formation_energy_from_the_elements_in_mid_gap": {"about": "The guest comes from its element at 0 K, and any atom that it replaces returns to its own, so no compound limits their chemical potentials. The Fermi level is in the middle of HSE06's gap, and each method has its own lowest charge there. The elements have r²SCAN's structures and magnetic orders in each method, but for weak moments and moves worth under 0.05 eV, and any change that r²SCAN found in a larger supercell is added in each. Unless it's noted otherwise, the r²SCAN and rev-vdW-DF2 values are VASP's, shifted by our DFT code's difference from it on single points in r²SCAN. The HSE06 value comes from the same code and supercells as its levels, with no dispersion forces. The rev-vdW-DF2 value comes from single points in VASP on r²SCAN's structures and spins, at each charge within 0.5 eV of the lowest in r²SCAN. HSE06's and rev-vdW-DF2's formation energies haven't been checked against measurements. The charge in mid-gap is +2 in r²SCAN, +1 in rev-vdW-DF2.", "r²SCAN": {"program": "VASP, shifted towards our DFT code", "charge": 2, "energy_eV": 1.18}, "HSE06": {"no_value": "It isn't settled in this method."}, "rev-vdW-DF2": {"program": "VASP, shifted towards our DFT code", "charge": 1, "energy_eV": 1.81}, "agreement": {"on_the_sign": "they agree", "spread_eV": 0.63, "spread_as_percent_of_the_mean_size": 42}}, "explaining_quantities": {"about": "These are for the first supercell, and the charges that came out stable, except those whose energy is only an estimate. Each functional relaxes from the last one's structure, and stops once it's predicted to gain under 8 meV more (16 in r²SCAN, after its first step), so distances may be a few hundredths of an Å off its own minimum, or still the last one's. One k-point can split bonds that should be equal, by as much as 6% for a soft centre in a narrow gap, and so a splitting of that size doesn't show a real distortion. A guest's move off its site may be false too. Orbitals are Kohn–Sham ones at the supercell's one k-point, which misses the band edges, and count from that functional's own valence-band top with no correction for the cell's charge, so they aren't transition levels. The nearest atoms needn't all be bonded.", "host_band_edges_on_r²SCAN's_structure_with_the_mean_potentials_aligned": {"r²SCAN": {"valence_band_top_eV": 0.0, "conduction_band_bottom_eV": 2.16}, "HSE06": {"valence_band_top_eV": -0.56, "conduction_band_bottom_eV": 3.07}}, "host_static_permittivity_in_r²SCAN_principal_values": [28.2, 28.2, 28.2], "r²SCAN": {"moments_and_shares": "within VASP's atomic spheres", "by_charge": {"+6": {"is_settled": false, "nearest_atoms_Å": {"O": [1.86, 1.87, 1.87, 1.89, 1.94, 1.95]}, "largest_move_of_a_host_atom_Å": 1.43, "the_cell's_moment_μB": 0, "highest_filled_orbital": {"eV": 0.01, "percent_on_the_guest": 5}, "lowest_empty_orbital": {"eV": 1.41, "percent_on_the_guest": 47}}, "+3": {"is_settled": false, "nearest_atoms_Å": {"O": [1.93, 1.93, 1.94, 1.94, 2.33, 2.33]}, "largest_move_of_a_host_atom_Å": 0.43, "the_cell's_moment_μB": 1, "moment_on_the_guest_μB": 0.81, "highest_filled_orbital": {"eV": -0.07, "percent_on_the_guest": 16}, "lowest_empty_orbital": {"eV": 1.24, "percent_on_the_guest": 42}}, "+2": {"is_settled": false, "nearest_atoms_Å": {"O": [2.15, 2.15, 2.15, 2.15, 2.17, 2.17, 2.52, 2.52]}, "largest_move_of_a_host_atom_Å": 0.23, "the_cell's_moment_μB": 2, "moment_on_the_guest_μB": 1.49, "highest_filled_orbital": {"eV": 0.23, "percent_on_the_guest": 49}, "lowest_empty_orbital": {"eV": 2.1, "percent_on_the_guest": 34}}, "+1": {"is_settled": false, "nearest_atoms_Å": {"O": [2.0, 2.0, 2.0, 2.0], "Ce": [2.4]}, "largest_move_of_a_host_atom_Å": 0.31, "the_cell's_moment_μB": 1, "moment_on_the_guest_μB": 0.87, "highest_filled_orbital": {"eV": 1.05, "percent_on_the_guest": 48}, "lowest_empty_orbital": {"eV": 2.19, "percent_on_the_guest": 0}}, "0": {"is_settled": false, "nearest_atoms_Å": {"O": [2.01, 2.02, 2.03, 2.43, 2.46, 2.48]}, "largest_move_of_a_host_atom_Å": 0.21, "the_cell's_moment_μB": 0, "highest_filled_orbital": {"eV": 1.97, "percent_on_the_guest": 57}, "lowest_empty_orbital": {"eV": 2.24, "percent_on_the_guest": 0}}}}, "HSE06": {"moments_and_shares": "Hirshfeld's and Voronoi's, in our DFT code", "by_charge": {"+6": {"is_settled": false, "nearest_atoms_Å": {"O": [1.85, 1.85, 1.86, 1.86, 1.91, 1.91]}, "largest_move_of_a_host_atom_Å": 1.51, "the_cell's_moment_μB": 0, "highest_filled_orbital": {"eV": 0.0, "percent_on_the_guest": 2}, "lowest_empty_orbital": {"eV": 2.91, "percent_on_the_guest": 44}}, "+5": {"is_settled": false, "nearest_atoms_Å": {"O": [1.88, 1.89, 1.92, 1.92, 2.05, 2.18]}, "largest_move_of_a_host_atom_Å": 1.56, "the_cell's_moment_μB": 1, "moment_on_the_guest_μB": 0.9, "highest_filled_orbital": {"eV": 0.2, "percent_on_the_guest": 14}, "lowest_empty_orbital": {"eV": 2.83, "percent_on_the_guest": 40}}, "+2": {"is_settled": false, "nearest_atoms_Å": {"O": [2.15, 2.15, 2.15, 2.15, 2.17, 2.17, 2.57, 2.57]}, "largest_move_of_a_host_atom_Å": 0.26, "the_cell's_moment_μB": 2, "moment_on_the_guest_μB": 1.61, "highest_filled_orbital": {"eV": -0.04, "percent_on_the_guest": 9}, "lowest_empty_orbital": {"eV": 3.7, "percent_on_the_guest": 0}}, "+1": {"is_settled": false, "nearest_atoms_Å": {"O": [2.04, 2.04, 2.04, 2.04], "Ce": [2.44]}, "largest_move_of_a_host_atom_Å": 0.31, "the_cell's_moment_μB": 1, "moment_on_the_guest_μB": 0.93, "highest_filled_orbital": {"eV": 0.89, "percent_on_the_guest": 64}, "lowest_empty_orbital": {"eV": 3.68, "percent_on_the_guest": 2}}, "0": {"is_settled": false, "nearest_atoms_Å": {"O": [2.08, 2.14, 2.17, 2.22, 2.3, 2.56]}, "largest_move_of_a_host_atom_Å": 0.43, "the_cell's_moment_μB": 0, "moment_on_the_guest_μB": -0.93, "highest_filled_orbital": {"eV": 2.91, "percent_on_the_guest": 0}, "lowest_empty_orbital": {"eV": 3.7, "percent_on_the_guest": 1}}}}, "DD-RSH-CAM": {"moments_and_shares": "Hirshfeld's and Voronoi's, in our DFT code", "by_charge": {"+6": {"is_settled": false, "nearest_atoms_Å": {"O": [2.0, 2.01, 2.02, 2.02, 2.03, 2.04]}, "largest_move_of_a_host_atom_Å": 1.52, "the_cell's_moment_μB": 0, "moment_on_the_guest_μB": -1.69, "highest_filled_orbital": {"eV": 0.06, "percent_on_the_guest": 6}, "lowest_empty_orbital": {"eV": 2.38, "percent_on_the_guest": 3}}, "+5": {"is_settled": false, "nearest_atoms_Å": {"O": [1.9, 1.91, 1.94, 1.94, 2.05, 2.18]}, "largest_move_of_a_host_atom_Å": 1.6, "the_cell's_moment_μB": 1, "moment_on_the_guest_μB": 1.39, "highest_filled_orbital": {"eV": 0.06, "percent_on_the_guest": 5}, "lowest_empty_orbital": {"eV": 2.6, "percent_on_the_guest": 27}}, "+2": {"is_settled": false, "nearest_atoms_Å": {"O": [2.15, 2.15, 2.16, 2.16, 2.17, 2.17, 2.57, 2.57]}, "largest_move_of_a_host_atom_Å": 0.25, "the_cell's_moment_μB": 2, "moment_on_the_guest_μB": 1.77, "highest_filled_orbital": {"eV": -0.11, "percent_on_the_guest": 0}, "lowest_empty_orbital": {"eV": 5.17, "percent_on_the_guest": 0}}, "0": {"is_settled": false, "nearest_atoms_Å": {"O": [2.02, 2.06, 2.08, 2.09], "Ce": [2.47]}, "largest_move_of_a_host_atom_Å": 0.29, "the_cell's_moment_μB": 2, "moment_on_the_guest_μB": 1.0, "highest_filled_orbital": {"eV": 1.88, "percent_on_the_guest": 0}, "lowest_empty_orbital": {"eV": 5.12, "percent_on_the_guest": 4}}}}}, "structure": {"host": {"relaxed_in": "r²SCAN", "relaxed_by": "our DFT code", "cell": {"a": 5.438}, "sites": [["Ce", "4a", 0, 0, 0], ["O", "8c", 0.25, 0.25, 0.25]], "starting_structure": "a measured one from the Crystallography Open Database"}, "defect_in_r²SCAN": {"supercell_vectors_Å": [[-2.719, 5.438, 8.156], [8.156, 5.438, 2.719], [-8.156, 5.438, -2.719]], "the_16_nearest_atoms_from_the_guest_by_charge_Å": {"+6, not settled": [["O", -1.29, -0.43, 1.27], ["O", -1.26, 1.14, -0.77], ["O", 0.74, 1.16, 1.27], ["O", 1.22, 0.79, -1.21], ["O", -0.9, -1.27, -1.16], ["O", 1.14, -1.28, 0.92], ["O", -1.36, -1.86, 1.29], ["Ce", 0.12, 2.81, -0.17], ["O", 1.62, -1.82, -1.6], ["Ce", 2.95, -0.45, -0.19], ["Ce", 0.23, -0.44, -2.95], ["Ce", 0.22, -0.4, 2.97], ["Ce", -2.96, -0.43, -0.27], ["Ce", 0.16, -3.16, -0.2], ["O", -1.29, 3.75, 1.23], ["O", -1.27, 1.03, 3.86]], "+3, not settled": [["O", -1.04, -1.12, -1.18], ["O", 1.04, 1.12, 1.18], ["O", 1.14, 1.03, -1.19], ["O", -1.14, -1.03, 1.19], ["O", -1.38, 1.4, -1.25], ["O", 1.38, -1.4, 1.25], ["O", -1.5, 1.53, 1.41], ["O", 1.5, -1.53, -1.41], ["Ce", 2.86, -0.12, -0.02], ["Ce", -2.86, 0.12, 0.02], ["Ce", 0.04, -0.04, -2.88], ["Ce", -0.04, 0.04, 2.88], ["Ce", -0.09, 2.88, 0.03], ["Ce", 0.09, -2.88, -0.03], ["O", 1.35, 3.95, -1.39], ["O", -1.35, -3.95, 1.39]], "+2, not settled": [["O", 1.29, -1.16, -1.28], ["O", -1.29, 1.16, 1.28], ["O", 1.17, -1.28, 1.28], ["O", -1.17, 1.28, -1.28], ["O", -1.28, -1.28, -1.19], ["O", 1.28, 1.28, 1.19], ["O", -1.46, -1.47, 1.44], ["O", 1.46, 1.47, -1.44], ["Ce", 0.04, 0.04, -2.85], ["Ce", -0.04, -0.04, 2.85], ["Ce", 2.85, 0.04, -0.02], ["Ce", -2.85, -0.04, 0.02], ["Ce", -0.04, -2.85, 0.03], ["Ce", 0.04, 2.86, -0.03], ["O", 1.37, -4.01, -1.37], ["O", -1.37, 4.01, 1.37]], "+1, not settled": [["O", -1.33, 0.68, 1.32], ["O", 1.32, 0.67, 1.33], ["O", -1.32, 0.68, -1.34], ["O", 1.34, 0.68, -1.32], ["Ce", 0.0, 2.4, 0.0], ["O", 1.37, -1.99, -1.36], ["O", -1.36, -1.99, 1.36], ["O", -1.36, -1.99, -1.37], ["O", 1.37, -2.0, 1.37], ["Ce", -2.8, -0.66, 0.0], ["Ce", 0.0, -0.66, 2.8], ["Ce", 0.0, -0.66, -2.81], ["Ce", 2.81, -0.66, 0.01], ["Ce", 0.0, -3.35, 0.0], ["O", -1.36, 3.5, -1.38], ["O", 1.36, 3.5, 1.38]], "0, not settled": [["O", -1.39, 0.94, -1.11], ["O", 1.15, 0.85, 1.43], ["O", 1.3, 0.96, -1.22], ["O", -1.53, 1.01, 1.6], ["O", 1.29, -1.74, -1.17], ["O", -1.39, -1.71, -1.14], ["Ce", -0.11, 2.52, 0.2], ["Ce", -0.07, -0.41, -2.67], ["O", 1.28, -1.81, 1.56], ["O", -1.47, -1.74, 1.57], ["Ce", 2.73, -0.43, 0.19], ["Ce", -2.87, -0.39, 0.21], ["Ce", -0.12, -0.41, 2.95], ["Ce", -0.08, -3.13, 0.2], ["O", 1.27, 3.74, -1.15], ["O", -1.46, 3.72, -1.18]]}}}, "notes": {"on all the methods": ["Charges from +6 to 0 were calculated, in a supercell of 60 atoms whose images lie 10.2 Å apart. There, at one mean-value k-point, away from Γ, VASP relaxed 114 defect structures with PBEsol, and then, with r²SCAN, the best at each charge that the defect held. A relaxation stops, often at its first step in the second functional, once it is predicted to gain under 4 meV more in the first or 8 meV in the second (16 after its first step), and that gain is counted. One that runs out of steps may have up to 50 meV left. The size correction (after Kumagai and Oba) uses a static permittivity of 28. Of the structures in PBEsol, 56 began from random places, at charges of +6, +4, +3, +2, +1 and 0, and nine of these came to no usable end. Where PBEsol left other forms near the best there, the lowest few were relaxed in r²SCAN too. Last, twelve in PBEsol began from the best structure of a nearby charge. That stage, with its finds carried to nearby charges, lowered the first supercell's own state by 1.34 eV at +6, 1.28 eV at +5 and 0.13 eV at +4. Since the first supercell's size can decide between close structures, five more of them, at charges of +3 and 0, were relaxed in r²SCAN in a larger one too. No clearly lower state came of that.", "Only its likeliest places and some random ones were calculated, so a lower one may have been missed.", "A guest that takes a host atom's site, and leaves that atom between the others, can count as this defect too, but the search often misses such forms. The values aren't compared with those of the two as separate defects, which may cost less.", "Only the nearest neighbours are listed, so longer bonds may be left out.", "Every value leaves out spin–orbit coupling, which in r²SCAN narrows the host's gap by 0.07 eV (3%).", "The host was relaxed with its symmetry kept. On a coarser k-mesh that both codes took, VASP's gap with the supercell's PAW files differs from our DFT code's in HSE06 by −0.149 eV (−4.1%), and in DD-RSH-CAM by −0.248 eV (−4.8%). The conduction-band bottom is set by our DFT code's gap, so depths below it from VASP's cells would change by as much against VASP's own.", "DD-RSH-CAM's share of exact exchange comes from the electronic permittivity in r²SCAN, and wasn't made self-consistent. Fitted to the screening in the random-phase approximation on r²SCAN's bands, its inverse range is 1.46 Å⁻¹.", "The search can still miss a lower structure. In 91 settled defects of a random sample, twelve further random starting structures at each charge that they held lowered the least energy at some Fermi level by over 0.1 eV in 11, in r²SCAN's first supercell. The median of those falls was 0.4 eV (17% of the gap), and the largest 1.9 eV. Counting unstable charges too, 27 of 424 states fell by over 0.1 eV. This record's values include no such further random structures.", "At a charge of +4, the stage with random starts replaced the search's earlier state, for a gain of under 0.5 eV. That earlier state didn't go on to any larger supercell or hybrid, where it could be the lower. ", "To scale any error here, 0.1 eV is 2.8% of this crystal's gap in HSE06. The tests and other runs of ours that the methods' notes cite mostly used earlier builds of the programs."], "on r²SCAN": ["At a charge of 0, r²SCAN in our DFT code has a state with opposed moments and no net spin that lies 0.17 eV lower on the same structure. It has a carrier in a wide orbital, which that functional's narrow gap favours, so it may be false.", "Aligned by the mean electrostatic potential, HSE06's valence-band top lies 0.56 eV below r²SCAN's, and its conduction-band bottom 0.91 eV above r²SCAN's, whose gap is 2.16 eV with the supercell's settings. Unless it is said below, a deep level stays put while those edges move, so its depth changes by that edge's shift.", "With r²SCAN, VASP also relaxed the states that are stable or nearly so in a larger supercell, of 117 atoms whose images lie 12.8 Å apart, and corrected them likewise. That changed their energies by +0.19 eV at +6, +0.11 eV at +5, +0.13 eV at +4, +0.02 eV at +3, +0.01 eV at +2, 0.00 eV at +1 and −0.03 eV at 0. The results include those changes, while the structures and the relaxation that follows a capture are the first cell's. Any other charge takes the change of the nearest one that was repeated. Counting from the valence-band top, the first cell alone gave (+6/+3) at 0.80 eV; (+3/+2) at 0.88 eV; (+2/+1) at 2.15 eV; (+1/0) at 3.17 eV. Not all of that is settled.", "At a charge of +2, with two unpaired electrons and 71% of the atoms' spin on one Ni, it has 8 O at 2.15 to 2.52 Å. At a charge of +1, with one unpaired electron and 65% of the atoms' spin on one Ni, it has 4 O at 2.00 Å and 1 Ce at 2.40 Å. At a charge of +3, with one unpaired electron and 67% of the atoms' spin on one Ni, it has 6 O at 1.93 to 2.33 Å. At a charge of 0, it has 4 O at 2.01 to 2.43 Å. At a charge of +6, it has 6 O at 1.86 to 1.95 Å, and one O atom has moved 1.4 Å off its site, and two O have formed a bond of 1.43 Å.", "At a charge of +4 it or the atoms near it can rearrange, but the best such structure that was found misses being stable by 0.11 eV where it comes nearest: it has 6 O at 1.90 to 1.95 Å, and 2 O atoms have moved 0.7 Å towards it.", "At a charge of +1 the defect can capture a hole from the valence-band top, which frees 2.14 eV. The atoms then move, by 6.3 amu^½ Å in mass-weighted distance, and give 1.06 eV to phonons, so the emission peaks at 1.08 eV. Of that relaxation, 0.26 eV is the correction for the cell's size, mostly for the ions' polarisation beyond it. The motion and its forces are only those within the cell. By the forces that set off that motion, the phonons' mean energy is 34 meV, and so the Huang–Rhys factor is 31. That makes the band 0.44 eV wide at half its height in the cold, and 0.59 eV at 300 K. The two states' parabolas cross 0.28 eV up, which is the classical barrier to capture without light. Any error in HSE06's gap passes into these energies. Stiff modes rule the phonons' mean energy, so the Huang–Rhys factor is a lower bound. This isn't the light of a transition within Ni's own d or f shells, which wasn't calculated. In our tests of an earlier version of this method in GaN, emission peaks were 0.15 to 0.9 eV too low, or 4 to 26% of its gap.", "Where Ni has a partly filled d or f shell, its levels are less sure, since r²SCAN misplaces such a shell. The spin isn't settled, since in the first supercell, with three unpaired electrons the charge of +3 lies only about 0.03 eV higher than with one. Much of the conduction-band bottom lies on Ce, whose 4f levels r²SCAN misplaces, so the defect's levels are less sure than usual. No run was made at a negative charge, since the search stops where PBEsol shows no level of the defect's own for more electrons, so such a state isn't ruled out. At a charge of +6 the correction for the cell's size is 2.7 eV. It takes the charge as a point, and hasn't been tested here at so high a charge, so what rests on that state is less sure than usual. The search stops at a charge of +6, though the defect may have more electrons to lose. So a level may be missing, and the formation energy too high where the Fermi level is low.", "The closed shell at a charge of +4 came out unstable beside a stable open one, from whose structure it may not have been started. So a lower form or spin of it may have been missed, and its energy and levels aren't settled.", "These numbers aren't settled, and are only for information. The charges that came out stable are +6, +3, +2, +1 and 0. With the Fermi level at the valence-band top, the formation energy came out at −3.96 eV at a charge of +4. Counted from the valence-band top, the runs put the level (+6/+3) at 0.74 eV.", "With the Fermi level less than 1.22 eV above the valence-band top its energy is below zero, so it would form until it had pushed the Fermi level back.", "The size correction reaches 2.7 eV in the first supercell, so the energy at a charge of +6 and +5 is less sure. The level (+1/0) lies inside r²SCAN's own conduction band, and would leave the gap if it moved with that edge to HSE06's. HSE06 often makes so wide a gap too narrow, by a few tenths of an eV or, in the widest, by over 2 eV, so levels may lie further from one edge or both than is given, and one just inside the true gap may be missed. The edges' error also passes into the formation energies of charged states, and of those with a shallow or localised carrier.", "At a charge of +6, some of the holes are in a bond between the host's own O atoms. In r²SCAN the lowest such bond that we found in the perfect crystal, calculated likewise, has its own level (+2/0) 0.62 eV above the valence-band top.", "The chemical potentials rest on energies at 0 K in r²SCAN, by our DFT code, of the elements, the host and any competing phases, each relaxed within its symmetry and searched for lower magnetic states in small cells. Those phases were picked from lists of known and predicted crystals by earlier calculations and learned potentials' estimates, so one may have been missed. Unmeasured cells that seem to be only the host with a little of the guest weren't counted."], "on HSE06": ["Our DFT code then relaxed the perfect cell and 13 of the defect's structures in HSE06, on the same lattice. The perfect cell's atoms hardly moved. The valence-band top is the perfect cell's highest level, moved by HSE06's step from its k-point to the true top, and the gap of 3.6 eV is HSE06's by our DFT code.", "The study in r²SCAN has these doubts. The closed shell at a charge of +4 came out unstable beside a stable open one, from whose structure it may not have been started. So a lower form or spin of it may have been missed, and its energy and levels aren't settled. The hybrid started only from its structures and what those became in the other hybrid, so a level beside a charge of +4 isn't settled here either.", "At each structure's end our DFT code searched for a lower electronic state, with the net spin free. The atoms were held in that search, so it can miss a state that is lower only once they have moved. At a charge of 0 the state that counts is that search's, with opposed moments and no net spin, and lies 0.86 eV below the state with no net spin from which the search began, which is part of its gain on relaxing.", "At a charge of +6 the defect was also relaxed from the structure and spin that it has in DD-RSH-CAM, which gave no clearly lower state that it holds tightly. At a charge of +3 the defect was also relaxed from the structure and spin that it has in DD-RSH-CAM, which gave no clearly lower state that it holds tightly.", "With r²SCAN, VASP also relaxed the states that are stable or nearly so in a larger supercell, of 117 atoms whose images lie 12.8 Å apart, and corrected them likewise. That changed their energies by +0.19 eV at +6, +0.11 eV at +5, +0.13 eV at +4, +0.02 eV at +3, +0.01 eV at +2, 0.00 eV at +1 and −0.03 eV at 0. HSE06 wasn't run in that cell, and its energies at those charges are given the same changes. Any other charge takes the change of the nearest one that was repeated.", "As the Fermi level rises through the gap, the defect's charge seems to go from +6 to +5, then +2, then +1, then 0. (+6/+5) lies 0.54 eV above the valence-band top and 3.09 eV below the conduction-band bottom. (+5/+2) isn't settled, and came out 1.04 eV above the valence-band top and 2.59 eV below the conduction-band bottom. It takes more than one electron at once (negative U), and there the charge +4 lies 0.76 eV higher and +3 lies 0.27 eV higher. (+2/+1) lies 2.62 eV above the valence-band top and 1.01 eV below the conduction-band bottom. (+1/0) lies 3.24 eV above the valence-band top and 0.39 eV below the conduction-band bottom. No negative state was found to be stable in the gap.", "Counting from the valence-band top, the study from r²SCAN's energies, in the same gap, has (+6/+3) at 0.75 eV; (+3/+2) at 0.87 eV; (+2/+1) at 2.14 eV; (+1/0) at 3.15 eV. Not all of that study's levels are settled.", "At a charge of +2, with two unpaired electrons and 78% of the atoms' spin on one Ni, it has 8 O at 2.15 to 2.57 Å. At a charge of +1, with one unpaired electron and 78% of the atoms' spin on one Ni, it has 4 O at 2.04 Å and 1 Ce at 2.44 Å. At a charge of 0, it has 5 O at 2.08 to 2.30 Å. At a charge of +5, with one unpaired electron and 73% of the atoms' spin on one Ni, it has 6 O at 1.88 to 2.18 Å, and one O atom has moved 1.6 Å off its site, and two O have formed a bond of 1.41 Å. At a charge of +6, it has 6 O at 1.85 to 1.91 Å, and one O atom has moved 1.5 Å off its site, and two O have formed a bond of 1.40 Å.", "At a charge of +4 it can rearrange, but the best such structure that was found misses being stable by 0.76 eV where it comes nearest: it has 6 O at 1.87 to 1.92 Å, and 2 O atoms have moved 0.8 Å towards it.", "The defect's own relaxation in HSE06 gained 0.15 eV at +6, 0.12 eV at +5, 0.14 eV at +4, 0.09 eV at +3, 0.04 eV at +2, 0.05 eV at +1 and 1.07 eV at 0.", "At a charge of +1 the defect can capture a hole from the valence-band top, which frees 2.62 eV. The atoms then move, by 6.4 amu^½ Å in mass-weighted distance, and give 1.32 eV to phonons, so the emission peaks at 1.30 eV. Of that relaxation, 0.32 eV is the correction for the cell's size, mostly for the ions' polarisation beyond it. The motion and its forces are only those within the cell. By the forces that set off that motion, the phonons' mean energy is 39 meV, and so the Huang–Rhys factor is 34. That makes the band 0.54 eV wide at half its height in the cold, and 0.67 eV at 300 K. The two states' parabolas cross 0.32 eV up, which is the classical barrier to capture without light. Any error in HSE06's gap passes into these energies. Stiff modes rule the phonons' mean energy, so the Huang–Rhys factor is a lower bound. This isn't the light of a transition within Ni's own d or f shells, which wasn't calculated. This hybrid's light, as it's calculated here, wasn't checked against measurement.", "Where Ni has a partly filled d or f shell, its levels are less sure, since its starting structures and spins come from semilocal functionals, and a hybrid too can misplace such a shell. Much of the conduction-band bottom lies on Ce, whose 4f levels r²SCAN misplaces, so the defect's levels are less sure than usual. No run was made at a negative charge, since the search stops where PBEsol shows no level of the defect's own for more electrons, so such a state isn't ruled out. At a charge of +6 the correction for the cell's size is 1.5 eV. It takes the charge as a point, and hasn't been tested here at so high a charge, so what rests on that state is less sure than usual. The search stops at a charge of +6, though the defect may have more electrons to lose. So a level may be missing where the Fermi level is low.", "These further numbers aren't settled. Another state at a charge of 0 isn't counted, since a carrier has a wide orbital, which in so small a cell gains too much by exchange with itself. If it is counted, then by HSE06's own states, at +6, +5, +4, +3, +2, +1 and 0, (+1/0) lies 0.63 eV below the conduction-band bottom. The energy of so spread an electron depends on the cell. At its one k-point, the perfect crystal's lowest empty level lies 0.07 eV above the conduction-band bottom, and the electron gains up to 0.16 eV by exchange with itself.", "HSE06 often makes so wide a gap too narrow, by a few tenths of an eV or, in the widest, by over 2 eV, so levels may lie further from one edge or both than is given, and one just inside the true gap may be missed.", "At a charge of +6 or +5, some of the holes are in a bond between the host's own O atoms. In HSE06 the lowest such bond that we found in the perfect crystal, calculated likewise, has its own level (+2/0) 0.94 eV above the valence-band top."], "on DD-RSH-CAM": ["Our DFT code then relaxed the perfect cell and 14 of the defect's structures in DD-RSH-CAM, on the same lattice. The perfect cell's atoms hardly moved. The valence-band top is the perfect cell's highest level, moved by DD-RSH-CAM's step from its k-point to the true top, and the gap of 5.1 eV is DD-RSH-CAM's by our DFT code. DD-RSH-CAM's share of exact exchange falls from 100% at short range to 15% at long range, which is the inverse of the crystal's electronic permittivity, and is half way between at 0.3 Å. Where a band edge is made of f levels, DD-RSH-CAM's gap can be far too wide. In our tests of CeO₂ and ThO₂, whose f shells are empty, it is 5.0 and 7.3 eV, where HSE06 gives 3.6 and 6.1.", "The study in r²SCAN has these doubts. The closed shell at a charge of +4 came out unstable beside a stable open one, from whose structure it may not have been started. So a lower form or spin of it may have been missed, and its energy and levels aren't settled. The hybrid started only from its structures and what those became in the other hybrid, so a level beside a charge of +4 isn't settled here either.", "At a charge of +6, some of the holes are in a bond between the host's own O atoms. In DD-RSH-CAM the lowest such bond that we found in the perfect crystal, calculated likewise, has its own level (+2/0) 1.36 eV above the valence-band top. The defect's state in DD-RSH-CAM lies 0.16 eV higher than it would with such holes in such bonds far away, so that method counts no charge from +6 up. Whether a charge more positive than +5 is stable isn't known.", "At each structure's end our DFT code searched for a lower electronic state, with the net spin free. The atoms were held in that search, so it can miss a state that is lower only once they have moved. At a charge of +6 the state that counts is that search's, with opposed moments and no net spin, and lies 0.43 eV below the state with no net spin from which the search began, which is part of its gain on relaxing. At a charge of +4 the state that counts is that search's, with opposed moments and no net spin, and lies 1.17 eV below the state with no net spin from which the search began, which is part of its gain on relaxing.", "At a charge of +6 the defect was also relaxed from the structure and spin that it has in HSE06, which gave no clearly lower state that it holds tightly. At a charge of +3 the defect was also relaxed from the structure and spin that it has in HSE06, which gave no clearly lower state that it holds tightly. At a charge of 0 the defect was also relaxed from the structure and spin that it has in HSE06, which gave no clearly lower state that it holds tightly.", "With r²SCAN, VASP also relaxed the states that are stable or nearly so in a larger supercell, of 117 atoms whose images lie 12.8 Å apart, and corrected them likewise. That changed their energies by +0.19 eV at +6, +0.11 eV at +5, +0.13 eV at +4, +0.02 eV at +3, +0.01 eV at +2, 0.00 eV at +1 and −0.03 eV at 0. DD-RSH-CAM wasn't run in that cell, and its energies at those charges are given the same changes. Any other charge takes the change of the nearest one that was repeated.", "As the Fermi level rises through the gap, the defect's charge seems to go from +6 to +5, then +2, then 0. (+6/+5) isn't settled, and came out 0.40 eV above the valence-band top and 4.74 eV below the conduction-band bottom. (+5/+2) isn't settled, and came out 1.29 eV above the valence-band top and 3.85 eV below the conduction-band bottom. It takes more than one electron at once (negative U), and there the charge +4 lies 0.87 eV higher and +3 lies 0.36 eV higher. (+2/0) lies 3.68 eV above the valence-band top and 1.46 eV below the conduction-band bottom. It takes more than one electron at once (negative U), and there the charge +1 lies 0.25 eV higher. No negative state was found to be stable in the gap.", "Counting from the valence-band top, the study from r²SCAN's energies, in HSE06's gap of 3.6 eV, has (+6/+3) at 0.75 eV; (+3/+2) at 0.87 eV; (+2/+1) at 2.14 eV; (+1/0) at 3.15 eV. That puts (+6/+3) 2.88 eV, (+3/+2) 2.76 eV, (+2/+1) 1.49 eV and (+1/0) 0.48 eV below HSE06's conduction-band bottom. Not all of that study's levels are settled.", "At a charge of +2, with two unpaired electrons and 85% of the atoms' spin on one Ni, it has 8 O at 2.15 to 2.57 Å. At a charge of 0, with two unpaired electrons and 91% of the atoms' spin on one Ni and one Ce, it has 4 O at 2.02 to 2.09 Å. At a charge of +5, with one unpaired electron and 65% of the atoms' spin on one Ni, it has 6 O at 1.90 to 2.18 Å, and one O atom has moved 1.6 Å off its site, and two O have formed a bond of 1.41 Å. At a charge of +6, it has 6 O at 2.00 to 2.04 Å, and one O atom has moved 1.5 Å off its site, and two O have formed a bond of 1.42 Å.", "The defect's own relaxation in DD-RSH-CAM gained 0.82 eV at +6, 0.21 eV at +5, 1.59 eV at +4, 0.53 eV at +3, 0.08 eV at +2, 0.11 eV at +1 and 0.75 eV at 0.", "The following capture's numbers are only for information, and aren't settled, since one of its two states isn't counted as stable. At a charge of 0 the defect can capture a hole from the valence-band top, which frees 3.43 eV. The atoms then move, by 1.3 amu^½ Å in mass-weighted distance, and give 0.88 eV to phonons, so the emission peaks at 2.55 eV. Of that relaxation, 0.17 eV is the correction for the cell's size, mostly for the ions' polarisation beyond it. The motion and its forces are only those within the cell. By the forces that set off that motion, the phonons' mean energy is 66 meV, and so the Huang–Rhys factor is 13. That makes the band 0.57 eV wide at half its height in the cold, and 0.62 eV at 300 K. The two states' parabolas cross 1.8 eV up, which is the classical barrier to capture without light. Any error in DD-RSH-CAM's gap passes into these energies. This capture is at the level (+1/0), 3.43 eV above the valence-band top and 1.70 eV below the conduction-band bottom. That isn't among the levels above, since the state at a charge of +1 misses being stable by 0.25 eV where it comes nearest. In that state, with one unpaired electron and 83% of the atoms' spin on one Ni, it has 4 O at 2.07 Å and 1 Ce at 2.46 Å.", "Where Ni has a partly filled d or f shell, its levels are less sure, since its starting structures and spins come from semilocal functionals, and a hybrid too can misplace such a shell. Much of the conduction-band bottom lies on Ce, whose 4f levels r²SCAN misplaces, so the defect's levels are less sure than usual. No run was made at a negative charge, since the search stops where PBEsol shows no level of the defect's own for more electrons, so such a state isn't ruled out. At a charge of +6 the correction for the cell's size is 1.8 eV. It takes the charge as a point, and hasn't been tested here at so high a charge, so what rests on that state is less sure than usual. The search stops at a charge of +6, though the defect may have more electrons to lose. So a level may be missing where the Fermi level is low.", "The search can miss holes that are trapped on separate anions, and the hybrid was given a further start for them only where its notes say so, on one choice of atoms. So a state with several holes may lie lower than any here, by some tenths of an eV or more, which would move or add levels on the valence band's side.", "At a charge of +5, some of the holes are in a bond between the host's own O atoms. In DD-RSH-CAM the lowest such bond that we found in the perfect crystal, calculated likewise, has its own level (+2/0) 1.36 eV above the valence-band top."]}, "run_times": ["HSE06 single point, with a search for lower states, in our DFT code, 2 runs (60 to 61 atoms): 368 to 2,399 s each on 8 vCPUs (AMD EPYC, Intel Xeon).", "HSE06 relaxation, with a search for lower states, in our DFT code, 15 runs (60 to 61 atoms): 157 to 9,346 s each on 8 vCPUs (AMD EPYC, Intel Xeon).", "HSE06 band edges of the host in our DFT code (3 atoms): 9 s on 16 vCPUs (AMD EPYC).", "DD-RSH-CAM single point, with a search for lower states, in our DFT code, 2 runs (60 to 61 atoms): 804 to 4,365 s each on 8 vCPUs (AMD EPYC).", "DD-RSH-CAM relaxation, with a search for lower states, in our DFT code, 15 runs (60 to 61 atoms): 226 to 27,445 s each on 8 vCPUs (AMD EPYC, Intel Xeon).", "DD-RSH-CAM band edges of the host in our DFT code (3 atoms): 10 s on 16 vCPUs (AMD EPYC).", "HSE06 single point of a reference in our DFT code (1 atoms): 104 s on 8 vCPUs (AMD EPYC).", "r²SCAN single point, with a search for lower states, in our DFT code, 6 runs (60 to 61 atoms): 41 to 397 s each on 8 vCPUs (AMD EPYC, Intel Xeon).", "r²SCAN single point of a reference in our DFT code (1 atoms): 5 s on 8 vCPUs (AMD EPYC).", "G₀W₀ of the host in our DFT code (3 atoms): 9 s on 16 vCPUs (AMD EPYC).", "G₀W₀ of a doped supercell in our DFT code, 3 runs (61 atoms): 72 to 76 s each on 16 vCPUs (AMD EPYC)."]}